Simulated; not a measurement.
{"material": "Hf₂Ga on Ge(001)", "family": "metallic compounds on silicon and germanium", "design": {"semiconductor": "Ge", "face": "(001)", "contact": "Hf2Ga"}, "name": "Hf₂Ga on Ge(001)", "semiconductor": "Ge", "semiconductor_face": "(001)", "contact": "Hf2Ga", "contact_structure": "relaxed from COD 1524524", "contact_space_group": "I4/mcm", "spin": "none, so any magnetic order is left out", "terminating_element": null, "segregated_element": null, "method": "Periodic cells of alternating semiconductor and contact, each with two interfaces and its own orientation of the contact, which takes the strain. The learned potential PET-MAD chose each cell's endings and arrangement. Our DFT code then relaxed all but the semiconductor's middle in r²SCAN (PAW, 480 eV). A barrier joins r²SCAN's Fermi level to the bulk's HSE06 band edges through the electrostatic potential in that middle, with spin–orbit coupling in the valence edge. It and the interface energy are means of the cell's two interfaces. The interface energy is against the bulk semiconductor and the strained contact, whose strain energy is the learned potential's, at the chemical potentials given, which are in the middle of any range that is left free, and against the pure element for any added atoms. That with no reservoir has each cell at the potentials that favour it least, of those that the two crystals allow. A relaxation has settled once its forces are under 0.12 eV/Å and the next step promises under 0.03 eV, or once they are under 0.35 eV/Å and two steps have gained under 0.03 eV.", "check_against_measurements": {"summary": "This method failed its comparison with measurements on such contacts. Against published barriers of 12 compound contacts on Si and Ge, half of them sputtered nitrides and most with one reading, it was 0.30 eV off (root mean square). The difference between two contacts was 0.36 eV off, which is worse than the 0.26 eV of predicting none, and had the right sign in only 7 of 18 pairs that differ by 0.2 eV or more. Three of the nitrides, including the worst miss, had an amorphous layer at the interface, which the calculation lacks, but it fails without them too. SiGe and interface energies are unchecked. So these values are this method's, and aren't known to be a real contact's.", "properties": {}}, "known_limit": "In the comparison with measurements, six of the seven contacts on Ge whose electron barriers were calculated under 0.35 eV measure 0.49 to 0.60 eV. So a low calculated electron barrier on Ge, or a high one for holes, is probably not a real contact's.", "notes": ["every interface is clean and at 0 K; the search lets the outer 3 to 4 Å of each crystal mix, which for a reactive metal can take up most or all of the contact, as that may be only 11 Å thick", "the search is short and can miss the lowest arrangement, and the barriers have no image lowering or band bending", "the k-mesh is shifted to leave out the zone's centre, so states at a band's very edge aren't sampled; a negative barrier means that the Fermi level lies in the band, and its size is rough", "VASP supplied the band edges' small steps from the k-mesh to the true extrema, and the spin–orbit shift"], "caution": "Some of these results are doubtful; see the notes after them.", "electron_barrier_eV": 0.44, "hole_barrier_eV": 0.22, "hse06_band_gap_eV": 0.65, "interface_energy_J_per_m2": 0.17, "interface_energy_with_no_reservoir_J_per_m2": 0.49, "values_are": "means over the cells", "cells_without_a_result": 0, "barrier_standard_error_eV": 0.1, "barrier_standard_error_is": "from these cells' scatter", "chemical_potentials_against_the_elements_eV": {"Ge": 0.0, "Hf": -0.35, "Ga": -0.7}, "cells": [{"contact_face": "(110)", "contact_strains_percent": [5.8, 2.0], "area_angstrom2": 80.5, "formula": "Ga18Ge80Hf44", "electron_barrier_eV": 0.54, "hole_barrier_eV": 0.11, "interface_energy_J_per_m2": 0.07, "rough_electron_barriers_at_the_semiconductors_upper_and_lower_faces_from_the_field_in_its_middle_eV": [0.49, 0.59], "depth_of_the_deepest_atom_whose_bonding_differs_from_the_bulks_angstrom": 4.2, "k_mesh": [6, 2, 1], "largest_force_eV_per_angstrom": 0.093, "relaxation_settled": true, "thickest_mixed_layer_angstrom": 3.6, "contact_atoms": 62, "contact_atoms_over_3.6_angstrom_from_the_semiconductors": 32, "structure_from_the_learned_potential": {"lattice_angstrom": [[4.013, 4.013, 0.0], [-12.04, 8.027, 0.0], [5.357, -0.569, 37.898]], "species": ["Hf", "Hf", "Hf", "Ga", "Ga", "Ga", "Ga", "Ga", "Ga", "Hf", "Hf", "Hf", "Ge", "Ge", "Hf", "Hf", "Hf", "Hf", "Hf", "Ge", "Ge", "Ge", "Hf", "Ge", "Ge", "Ge", "Ge", "Ge", "Ge", "Ge", "Ge", "Ge", "Ge", "Ge", "Ge", "Ge", "Ge", "Ge", "Ge", "Ge", "Ge", "Ge", "Ge", "Ge", "Ge", "Ge", "Ge", "Ge", "Ge", "Ge", "Ge", "Ge", "Ge", "Ge", "Ge", "Ge", "Ge", "Ge", "Ge", "Ge", "Ge", "Ge", "Ge", "Ge", "Ge", "Ge", "Ge", "Ge", "Ge", "Ge", "Ge", "Ge", "Ge", "Ge", "Ge", "Ge", "Ge", "Ge", "Ge", "Ge", "Ge", "Ge", "Ge", "Ge", "Ge", "Ge", "Ge", "Ge", "Ge", "Hf", "Hf", "Ge", "Ge", "Ge", "Ge", "Hf", "Ge", "Ge", "Ge", "Hf", "Hf", "Hf", "Hf", "Hf", "Ge", "Ge", "Hf", "Hf", "Hf", "Ga", "Ga", "Ga", "Ga", "Ga", "Ga", "Hf", "Hf", "Hf", "Hf", "Hf", "Hf", "Hf", "Hf", "Hf", "Hf", "Hf", "Hf", "Ga", "Ga", "Ga", "Ga", "Ga", "Ga", "Hf", "Hf", "Hf", "Hf", "Hf", "Hf", "Hf", "Hf", "Hf"], "cartesian_positions_angstrom": [[0.868, 3.434, -15.906], [-5.862, 10.09, -15.674], [-4.637, 4.719, -15.767], [-2.693, 6.677, -15.119], [-1.16, 1.457, -15.025], [0.218, 6.12, -14.883], [-7.904, 8.123, -14.769], [-10.601, 8.822, -14.806], [-5.249, 7.374, -14.745], [-1.711, 4.144, -14.37], [-8.511, 10.798, -14.179], [-7.331, 5.373, -14.079], [1.341, 4.176, -13.209], [-1.437, 7.661, -13.203], [-6.166, 8.809, -12.513], [-3.872, 5.858, -12.56], [-0.287, 1.856, -12.325], [-9.649, 8.329, -12.268], [-0.004, 5.953, -11.768], [-2.057, 3.961, -11.77], [-7.826, 6.585, -11.607], [-8.054, 10.761, -11.498], [-2.754, 8.274, -10.948], [-5.393, 6.667, -10.498], [1.748, 2.145, -10.233], [-5.919, 10.212, -10.042], [-1.789, 1.973, -10.012], [-2.052, 5.86, -9.946], [-10.024, 8.222, -8.642], [-5.878, 8.133, -8.591], [1.906, 4.011, -8.604], [-5.993, 4.123, -8.448], [-2.03, 3.906, -8.479], [3.985, 3.987, -7.207], [-7.989, 8.059, -7.22], [-3.963, 8.065, -7.037], [-0.026, 4.002, -7.081], [-4.012, 3.986, -7.056], [-0.005, 1.966, -5.707], [-8.025, 6.085, -5.689], [-8.01, 10.031, -5.723], [-0.003, 5.998, -5.654], [-4.014, 6.018, -5.666], [-6.02, 10.033, -4.257], [-2.007, 6.02, -4.257], [-6.02, 6.02, -4.257], [2.007, 2.007, -4.257], [-2.007, 2.007, -4.257], [-10.033, 8.027, -2.838], [-2.007, 8.027, -2.838], [-6.02, 8.027, -2.838], [2.007, 4.013, -2.838], [-2.007, 4.013, -2.838], [-4.013, 8.027, -1.419], [0.0, 4.013, -1.419], [-4.013, 4.013, -1.419], [-8.027, 8.027, -1.419], [4.013, 4.013, -1.419], [-8.027, 6.02, 0.0], [0.0, 6.02, 0.0], [-4.013, 6.02, 0.0], [-8.027, 10.033, 0.0], [0.0, 2.007, 0.0], [-2.007, 6.02, 1.419], [2.007, 2.007, 1.419], [-2.007, 2.007, 1.419], [-6.02, 6.02, 1.419], [-6.02, 10.033, 1.419], [-2.007, 8.027, 2.838], [2.007, 4.013, 2.838], [-2.007, 4.013, 2.838], [-6.02, 8.027, 2.838], [-10.033, 8.027, 2.838], [0.0, 4.013, 4.257], [-8.027, 8.027, 4.257], [4.013, 4.013, 4.257], [-4.013, 4.013, 4.257], [-4.013, 8.027, 4.257], [-0.099, 6.007, 5.71], [-8.207, 10.045, 5.662], [0.008, 2.001, 5.601], [-3.918, 6.03, 5.743], [-7.983, 6.014, 5.75], [1.872, 2.313, 7.103], [-6.32, 10.097, 7.146], [-5.677, 5.835, 7.479], [-2.001, 6.051, 7.353], [-1.976, 1.974, 6.993], [-10.167, 8.259, 8.649], [-8.146, 6.18, 8.522], [0.068, 7.598, 8.533], [-6.046, 8.057, 8.814], [-1.236, 3.876, 8.506], [2.674, 5.093, 9.241], [-2.432, 8.214, 9.454], [1.114, 2.814, 9.619], [-3.934, 5.492, 10.474], [-6.177, 10.481, 10.6], [0.247, 5.34, 10.289], [-8.196, 8.505, 10.611], [-4.485, 8.386, 11.193], [-2.084, 3.555, 11.213], [0.144, 0.463, 11.404], [-1.535, 6.768, 11.537], [-9.592, 10.357, 11.942], [-6.843, 6.814, 12.155], [-4.555, 5.546, 13.099], [0.688, 4.192, 12.817], [-5.734, 10.877, 13.207], [-1.225, 2.127, 13.563], [0.206, 6.897, 13.704], [-7.849, 8.848, 13.758], [-2.676, 7.556, 13.813], [-5.247, 8.193, 13.943], [-10.744, 9.419, 13.938], [-8.696, 11.47, 14.531], [-1.815, 4.845, 14.535], [-7.225, 6.154, 14.848], [-6.403, 9.478, 16.11], [-5.033, 4.085, 16.081], [0.238, 2.799, 16.06], [-4.12, 6.902, 16.153], [1.226, 5.595, 16.005], [-9.418, 8.276, 16.121], [-7.187, 6.192, 17.705], [-1.897, 4.852, 17.523], [-8.589, 11.554, 17.523], [-5.197, 8.211, 18.395], [0.101, 6.846, 18.352], [-10.594, 9.572, 18.315], [-7.899, 8.876, 18.434], [-2.53, 7.504, 18.446], [-1.26, 2.175, 18.386], [-5.928, 10.892, 19.117], [-4.543, 5.513, 19.244], [0.751, 4.185, 19.176], [-9.058, 10.165, 20.656], [-3.647, 8.814, 20.726], [-2.439, 3.454, 20.668], [-6.714, 7.597, 20.702], [-1.455, 6.252, 20.767], [-0.018, 0.934, 20.634]]}, "structure_relaxed_in_r2scan": {"lattice_angstrom": [[4.013, 4.013, 0.0], [-12.04, 8.027, 0.0], [5.261, -0.626, 37.811]], "species": ["Hf", "Hf", "Hf", "Ga", "Ga", "Ga", "Ga", "Ga", "Ga", "Hf", "Hf", "Hf", "Ge", "Ge", "Hf", "Hf", "Hf", "Hf", "Hf", "Ge", "Ge", "Ge", "Hf", "Ge", "Ge", "Ge", "Ge", "Ge", "Ge", "Ge", "Ge", "Ge", "Ge", "Ge", "Ge", "Ge", "Ge", "Ge", "Ge", "Ge", "Ge", "Ge", "Ge", "Ge", "Ge", "Ge", "Ge", "Ge", "Ge", "Ge", "Ge", "Ge", "Ge", "Ge", "Ge", "Ge", "Ge", "Ge", "Ge", "Ge", "Ge", "Ge", "Ge", "Ge", "Ge", "Ge", "Ge", "Ge", "Ge", "Ge", "Ge", "Ge", "Ge", "Ge", "Ge", "Ge", "Ge", "Ge", "Ge", "Ge", "Ge", "Ge", "Ge", "Ge", "Ge", "Ge", "Ge", "Ge", "Ge", "Hf", "Hf", "Ge", "Ge", "Ge", "Ge", "Hf", "Ge", "Ge", "Ge", "Hf", "Hf", "Hf", "Hf", "Hf", "Ge", "Ge", "Hf", "Hf", "Hf", "Ga", "Ga", "Ga", "Ga", "Ga", "Ga", "Hf", "Hf", "Hf", "Hf", "Hf", "Hf", "Hf", "Hf", "Hf", "Hf", "Hf", "Hf", "Ga", "Ga", "Ga", "Ga", "Ga", "Ga", "Hf", "Hf", "Hf", "Hf", "Hf", "Hf", "Hf", "Hf", "Hf"], "cartesian_positions_angstrom": [[0.812, 3.397, -15.809], [-5.881, 10.131, -15.546], [-4.64, 4.734, -15.754], [-2.746, 6.699, -15.067], [-1.192, 1.447, -14.958], [0.131, 6.069, -14.884], [-7.911, 8.136, -14.695], [-10.656, 8.83, -14.756], [-5.238, 7.398, -14.702], [-1.835, 4.115, -14.378], [-8.514, 10.813, -14.092], [-7.3, 5.422, -14.018], [1.345, 4.246, -13.147], [-1.364, 7.651, -13.221], [-6.175, 8.71, -12.436], [-3.897, 5.858, -12.526], [-0.208, 1.934, -12.318], [-9.639, 8.024, -12.37], [0.042, 6.025, -11.691], [-1.97, 4.01, -11.771], [-7.809, 6.435, -11.453], [-8.07, 10.553, -11.407], [-2.559, 8.211, -10.929], [-5.329, 6.61, -10.416], [1.716, 2.093, -10.25], [-5.975, 10.206, -9.973], [-1.709, 1.988, -9.977], [-2.078, 5.819, -9.921], [-10.053, 8.222, -8.618], [-5.911, 8.12, -8.574], [1.917, 3.994, -8.619], [-6.002, 4.101, -8.391], [-2.019, 3.894, -8.419], [3.971, 3.985, -7.185], [-8.015, 8.056, -7.196], [-3.992, 8.083, -7.019], [0.003, 4.006, -7.064], [-4.012, 3.971, -7.024], [-0.007, 1.97, -5.699], [-8.028, 6.085, -5.67], [-8.011, 10.033, -5.709], [-0.001, 5.989, -5.632], [-4.02, 6.024, -5.666], [-6.02, 10.033, -4.257], [-2.007, 6.02, -4.257], [-6.02, 6.02, -4.257], [2.007, 2.007, -4.257], [-2.007, 2.007, -4.257], [-10.033, 8.027, -2.838], [-2.007, 8.027, -2.838], [-6.02, 8.027, -2.838], [2.007, 4.013, -2.838], [-2.007, 4.013, -2.838], [-4.013, 8.027, -1.419], [0.0, 4.013, -1.419], [-4.013, 4.013, -1.419], [-8.027, 8.027, -1.419], [4.013, 4.013, -1.419], [-8.027, 6.02, 0.0], [0.0, 6.02, 0.0], [-4.013, 6.02, 0.0], [-8.027, 10.033, 0.0], [0.0, 2.007, 0.0], [-2.007, 6.02, 1.419], [2.007, 2.007, 1.419], [-2.007, 2.007, 1.419], [-6.02, 6.02, 1.419], [-6.02, 10.033, 1.419], [-2.007, 8.027, 2.838], [2.007, 4.013, 2.838], [-2.007, 4.013, 2.838], [-6.02, 8.027, 2.838], [-10.033, 8.027, 2.838], [0.0, 4.013, 4.257], [-8.027, 8.027, 4.257], [4.013, 4.013, 4.257], [-4.013, 4.013, 4.257], [-4.013, 8.027, 4.257], [-0.04, 6.005, 5.689], [-8.112, 10.041, 5.685], [0.053, 2.003, 5.612], [-3.877, 6.029, 5.697], [-7.971, 6.035, 5.726], [1.958, 2.327, 7.111], [-6.159, 10.171, 7.151], [-5.797, 5.924, 7.196], [-1.949, 6.229, 7.261], [-1.935, 2.116, 6.995], [-10.173, 8.265, 8.71], [-7.956, 6.218, 8.673], [-0.207, 7.832, 8.643], [-5.946, 8.187, 8.85], [-1.459, 4.039, 8.514], [2.533, 5.074, 9.165], [-2.175, 8.624, 10.203], [0.97, 2.83, 9.559], [-3.953, 5.893, 10.326], [-6.21, 10.5, 10.648], [0.198, 5.379, 10.264], [-8.242, 8.624, 10.625], [-4.512, 8.476, 11.373], [-2.287, 3.513, 11.268], [0.018, 0.463, 11.312], [-1.713, 6.472, 11.738], [-9.722, 10.418, 11.867], [-7.01, 6.91, 12.202], [-4.784, 5.388, 12.968], [0.541, 4.164, 12.806], [-5.896, 10.803, 13.282], [-1.345, 2.068, 13.56], [0.1, 6.844, 13.718], [-8.027, 8.792, 13.823], [-2.908, 7.448, 13.892], [-5.393, 8.098, 13.991], [-10.855, 9.396, 13.882], [-8.783, 11.448, 14.534], [-1.977, 4.782, 14.519], [-7.368, 6.06, 14.83], [-6.567, 9.381, 16.144], [-5.218, 3.956, 16.043], [0.132, 2.742, 16.035], [-4.31, 6.775, 16.2], [1.112, 5.55, 15.995], [-9.617, 8.198, 16.095], [-7.335, 6.119, 17.697], [-1.992, 4.81, 17.496], [-8.73, 11.475, 17.504], [-5.341, 8.136, 18.414], [-0.009, 6.807, 18.339], [-10.743, 9.492, 18.298], [-8.083, 8.803, 18.42], [-2.668, 7.444, 18.429], [-1.392, 2.117, 18.351], [-6.08, 10.811, 19.128], [-4.672, 5.454, 19.273], [0.619, 4.118, 19.149], [-9.214, 10.11, 20.627], [-3.791, 8.716, 20.725], [-2.505, 3.439, 20.632], [-6.896, 7.529, 20.68], [-1.554, 6.261, 20.748], [-0.197, 0.868, 20.599]]}}, {"contact_face": "(100)", "contact_strains_percent": [6.2, 0.6], "area_angstrom2": 112.7, "formula": "Ga18Ge107Hf50", "electron_barrier_eV": 0.33, "hole_barrier_eV": 0.32, "interface_energy_J_per_m2": 0.28, "depth_of_the_deepest_atom_whose_bonding_differs_from_the_bulks_angstrom": 4.6, "k_mesh": [4, 2, 1], "largest_force_eV_per_angstrom": 0.023, "relaxation_settled": true, "thickest_mixed_layer_angstrom": 3.4, "contact_atoms": 68, "contact_atoms_over_3.6_angstrom_from_the_semiconductors": 31, "structure_from_the_learned_potential": {"lattice_angstrom": [[4.013, 8.027, 0.0], [-12.04, 4.013, 0.0], [2.615, 3.451, 33.21]], "species": ["Hf", "Hf", "Hf", "Hf", "Hf", "Hf", "Ga", "Ga", "Ga", "Ga", "Ga", "Ga", "Ge", "Hf", "Hf", "Hf", "Hf", "Hf", "Ge", "Hf", "Hf", "Hf", "Hf", "Hf", "Ge", "Ge", "Ge", "Hf", "Ge", "Ge", "Ge", "Ge", "Ge", "Hf", "Ge", "Ge", "Ge", "Ge", "Ge", "Ge", "Ge", "Ge", "Ge", "Ge", "Ge", "Ge", "Ge", "Ge", "Ge", "Ge", "Ge", "Ge", "Ge", "Ge", "Ge", "Ge", "Ge", "Ge", "Ge", "Ge", "Ge", "Ge", "Ge", "Ge", "Ge", "Ge", "Ge", "Ge", "Ge", "Ge", "Ge", "Ge", "Ge", "Ge", "Ge", "Ge", "Ge", "Ge", "Ge", "Ge", "Ge", "Ge", "Ge", "Ge", "Ge", "Ge", "Ge", "Ge", "Ge", "Ge", "Ge", "Ge", "Ge", "Ge", "Ge", "Ge", "Ge", "Ge", "Ge", "Ge", "Ge", "Ge", "Ge", "Ge", "Ge", "Ge", "Ge", "Ge", "Ge", "Ge", "Ge", "Ge", "Ge", "Ge", "Ge", "Ge", "Ge", "Ge", "Ge", "Ge", "Ge", "Ge", "Hf", "Hf", "Ge", "Ge", "Ge", "Ge", "Ge", "Ge", "Ge", "Ge", "Ge", "Hf", "Hf", "Hf", "Hf", "Hf", "Hf", "Hf", "Hf", "Hf", "Hf", "Hf", "Hf", "Ga", "Ga", "Ga", "Ga", "Ga", "Ga", "Hf", "Hf", "Hf", "Hf", "Hf", "Hf", "Hf", "Hf", "Hf", "Hf", "Hf", "Hf", "Ga", "Ga", "Ga", "Ga", "Ga", "Ga", "Hf", "Hf", "Hf", "Hf", "Hf", "Hf"], "cartesian_positions_angstrom": [[-5.38, 6.882, -14.825], [-10.641, 5.345, -14.744], [-2.13, 5.13, -14.841], [3.063, 6.527, -14.64], [-7.693, 3.861, -14.611], [0.03, 8.029, -14.663], [-3.213, 2.513, -13.698], [-7.177, 8.538, -13.588], [-1.831, 9.952, -13.659], [-4.399, 9.288, -13.603], [-0.444, 3.286, -13.54], [2.186, 3.983, -13.441], [-4.422, 5.01, -13.349], [-6.399, 11.063, -12.787], [-2.568, 7.231, -12.817], [-1.302, 0.724, -12.653], [0.323, 5.909, -12.701], [-8.047, 6.043, -12.534], [-10.756, 5.543, -12.003], [-2.389, 4.141, -11.609], [-7.556, 3.061, -11.34], [-5.514, 7.977, -11.354], [-0.266, 8.927, -11.432], [-8.55, 9.303, -11.246], [-4.984, 3.524, -11.427], [1.708, 7.095, -10.644], [-2.895, 8.679, -10.556], [0.386, 3.564, -10.568], [-3.885, 6.048, -10.582], [-1.027, 6.23, -10.393], [-6.12, 10.276, -10.148], [-6.608, 5.736, -10.2], [-1.935, 1.962, -10.142], [0.148, 0.238, -9.869], [-9.357, 5.964, -9.866], [-9.729, 8.283, -8.778], [-6.192, 3.769, -8.728], [-2.035, 4.286, -8.758], [-6.012, 8.06, -8.666], [-1.983, 7.673, -8.505], [1.788, 8.227, -8.428], [-9.757, 3.93, -8.337], [0.096, 4.058, -7.352], [-4.083, 4.026, -7.295], [-4.05, 7.938, -7.123], [-7.95, 8.061, -7.138], [4.025, 8.06, -7.057], [-7.836, 3.957, -6.918], [-0.125, 8.1, -6.974], [0.015, 2.102, -5.737], [0.019, 5.99, -5.726], [-8.019, 6.057, -5.664], [-8.023, 10.043, -5.675], [-4.03, 2.126, -5.685], [-4.045, 5.954, -5.704], [-3.998, 9.923, -5.644], [-6.02, 10.033, -4.257], [-10.033, 6.02, -4.257], [-6.02, 2.007, -4.257], [-6.02, 6.02, -4.257], [2.007, 6.02, -4.257], [-2.007, 2.007, -4.257], [-2.007, 6.02, -4.257], [-10.033, 4.013, -2.838], [-10.033, 8.027, -2.838], [-6.02, 4.013, -2.838], [-6.02, 8.027, -2.838], [2.007, 8.027, -2.838], [-2.007, 4.013, -2.838], [-2.007, 8.027, -2.838], [-4.013, 8.027, -1.419], [-8.027, 4.013, -1.419], [0.0, 8.027, -1.419], [-4.013, 4.013, -1.419], [-8.027, 8.027, -1.419], [0.0, 0.0, -1.419], [0.0, 4.013, -1.419], [-4.013, 10.033, 0.0], [-8.027, 6.02, 0.0], [-4.013, 2.007, 0.0], [-4.013, 6.02, 0.0], [-8.027, 10.033, 0.0], [0.0, 2.007, 0.0], [0.0, 6.02, 0.0], [-2.007, 6.02, 1.419], [-6.02, 2.007, 1.419], [2.007, 6.02, 1.419], [-2.007, 2.007, 1.419], [-6.02, 6.02, 1.419], [-6.02, 10.033, 1.419], [-10.033, 6.02, 1.419], [-2.007, 8.027, 2.838], [-6.02, 4.013, 2.838], [2.007, 8.027, 2.838], [-2.007, 4.013, 2.838], [-6.02, 8.027, 2.838], [-10.033, 4.013, 2.838], [-10.033, 8.027, 2.838], [0.0, 4.013, 4.257], [0.0, 8.027, 4.257], [-8.027, 8.027, 4.257], [0.0, 0.0, 4.257], [-4.013, 4.013, 4.257], [-4.013, 8.027, 4.257], [-8.027, 4.013, 4.257], [-0.11, 6.011, 5.653], [-4.031, 2.044, 5.701], [-7.839, 10.012, 5.664], [-0.005, 2.001, 5.685], [-3.982, 6.011, 5.674], [-4.123, 10.028, 5.7], [-7.972, 6.032, 5.786], [2.036, 6.035, 6.768], [-5.866, 6.735, 7.074], [-10.069, 5.966, 7.156], [-5.897, 9.327, 7.331], [-2.008, 2.227, 7.17], [-6.132, 2.15, 7.102], [-2.037, 5.748, 7.209], [1.493, 4.118, 8.237], [-2.053, 7.977, 8.194], [2.185, 8.011, 8.224], [-8.076, 9.952, 8.844], [-4.059, 1.689, 9.064], [-2.271, 3.997, 9.193], [-10.432, 4.594, 9.252], [-5.012, 6.02, 9.34], [-6.631, 3.178, 9.417], [-0.041, 2.544, 9.88], [0.535, 7.299, 9.931], [-6.519, 8.028, 10.037], [-3.768, 8.631, 9.864], [-8.925, 7.415, 9.969], [-2.075, 6.599, 10.608], [-5.534, 10.549, 10.661], [-7.405, 5.364, 10.771], [3.165, 8.087, 10.838], [1.088, 4.962, 10.898], [-4.372, 3.974, 10.949], [-10.314, 5.992, 11.987], [-1.453, 3.346, 12.014], [-6.619, 2.037, 12.05], [-4.944, 7.279, 12.1], [-8.004, 8.862, 12.172], [0.313, 8.733, 12.187], [-8.523, 3.994, 12.959], [-7.124, 11.402, 12.984], [2.13, 6.665, 13.042], [-0.538, 5.999, 12.999], [-3.132, 5.393, 12.993], [-5.922, 4.72, 13.087], [-1.003, 1.223, 14.012], [-5.315, 9.473, 14.044], [1.337, 4.105, 14.042], [-7.738, 6.585, 14.066], [-2.354, 7.934, 14.057], [-4.015, 2.852, 14.066], [-7.058, 3.291, 15.313], [-1.667, 4.609, 15.28], [-8.319, 9.97, 15.315], [-4.653, 6.143, 15.276], [0.623, 7.432, 15.306], [-10.046, 4.747, 15.309], [-6.504, 8.011, 16.25], [-1.179, 9.403, 16.241], [0.168, 2.676, 16.256], [-9.218, 7.358, 16.319], [-3.863, 8.713, 16.355], [-2.465, 2.032, 16.28], [-7.392, 5.451, 17.311], [-2.035, 6.787, 17.239], [-0.621, 0.078, 17.341], [-5.745, 10.593, 17.377], [-4.336, 3.973, 17.26], [1.014, 5.276, 17.314]]}, "structure_relaxed_in_r2scan": {"lattice_angstrom": [[4.013, 8.027, 0.0], [-12.04, 4.013, 0.0], [2.709, 3.463, 33.139]], "species": ["Hf", "Hf", "Hf", "Hf", "Hf", "Hf", "Ga", "Ga", "Ga", "Ga", "Ga", "Ga", "Ge", "Hf", "Hf", "Hf", "Hf", "Hf", "Ge", "Hf", "Hf", "Hf", "Hf", "Hf", "Ge", "Ge", "Ge", "Hf", "Ge", "Ge", "Ge", "Ge", "Ge", "Hf", "Ge", "Ge", "Ge", "Ge", "Ge", "Ge", "Ge", "Ge", "Ge", "Ge", "Ge", "Ge", "Ge", "Ge", "Ge", "Ge", "Ge", "Ge", "Ge", "Ge", "Ge", "Ge", "Ge", "Ge", "Ge", "Ge", "Ge", "Ge", "Ge", "Ge", "Ge", "Ge", "Ge", "Ge", "Ge", "Ge", "Ge", "Ge", "Ge", "Ge", "Ge", "Ge", "Ge", "Ge", "Ge", "Ge", "Ge", "Ge", "Ge", "Ge", "Ge", "Ge", "Ge", "Ge", "Ge", "Ge", "Ge", "Ge", "Ge", "Ge", "Ge", "Ge", "Ge", "Ge", "Ge", "Ge", "Ge", "Ge", "Ge", "Ge", "Ge", "Ge", "Ge", "Ge", "Ge", "Ge", "Ge", "Ge", "Ge", "Ge", "Ge", "Ge", "Ge", "Ge", "Ge", "Ge", "Ge", "Ge", "Hf", "Hf", "Ge", "Ge", "Ge", "Ge", "Ge", "Ge", "Ge", "Ge", "Ge", "Hf", "Hf", "Hf", "Hf", "Hf", "Hf", "Hf", "Hf", "Hf", "Hf", "Hf", "Hf", "Ga", "Ga", "Ga", "Ga", "Ga", "Ga", "Hf", "Hf", "Hf", "Hf", "Hf", "Hf", "Hf", "Hf", "Hf", "Hf", "Hf", "Hf", "Ga", "Ga", "Ga", "Ga", "Ga", "Ga", "Hf", "Hf", "Hf", "Hf", "Hf", "Hf"], "cartesian_positions_angstrom": [[-5.449, 6.94, -14.876], [-10.734, 5.335, -14.744], [-2.211, 5.14, -14.796], [3.01, 6.492, -14.611], [-7.69, 3.887, -14.633], [-0.04, 8.032, -14.672], [-3.236, 2.494, -13.672], [-7.238, 8.535, -13.593], [-1.875, 9.95, -13.686], [-4.418, 9.293, -13.619], [-0.514, 3.276, -13.54], [2.105, 3.918, -13.434], [-4.536, 5.146, -13.311], [-6.456, 11.031, -12.813], [-2.579, 7.258, -12.761], [-1.324, 0.658, -12.608], [0.281, 5.904, -12.703], [-8.058, 6.062, -12.491], [-10.758, 5.476, -12.01], [-2.431, 4.156, -11.608], [-7.594, 3.018, -11.388], [-5.521, 8.004, -11.376], [-0.308, 8.978, -11.453], [-8.685, 9.342, -11.329], [-5.06, 3.524, -11.538], [1.571, 7.119, -10.586], [-2.931, 8.699, -10.439], [0.395, 3.538, -10.584], [-3.978, 6.019, -10.6], [-1.145, 6.315, -10.394], [-6.216, 10.235, -10.136], [-6.743, 5.837, -10.078], [-2.012, 1.929, -10.145], [0.103, 0.244, -9.864], [-9.426, 5.938, -9.818], [-9.766, 8.271, -8.744], [-6.224, 3.758, -8.773], [-2.029, 4.236, -8.768], [-6.001, 7.988, -8.652], [-1.972, 7.73, -8.431], [1.869, 8.2, -8.345], [-9.816, 3.906, -8.307], [0.088, 4.054, -7.347], [-4.124, 4.023, -7.316], [-4.054, 7.928, -7.078], [-7.951, 8.04, -7.133], [4.062, 8.046, -6.991], [-7.838, 3.963, -6.936], [-0.08, 8.092, -6.937], [0.01, 2.107, -5.72], [0.013, 5.976, -5.711], [-8.026, 6.045, -5.657], [-8.019, 10.012, -5.66], [-4.025, 2.134, -5.677], [-4.043, 5.934, -5.692], [-3.999, 9.944, -5.637], [-6.02, 10.033, -4.257], [-10.033, 6.02, -4.257], [-6.02, 2.007, -4.257], [-6.02, 6.02, -4.257], [2.007, 6.02, -4.257], [-2.007, 2.007, -4.257], [-2.007, 6.02, -4.257], [-10.033, 4.013, -2.838], [-10.033, 8.027, -2.838], [-6.02, 4.013, -2.838], [-6.02, 8.027, -2.838], [2.007, 8.027, -2.838], [-2.007, 4.013, -2.838], [-2.007, 8.027, -2.838], [-4.013, 8.027, -1.419], [-8.027, 4.013, -1.419], [0.0, 8.027, -1.419], [-4.013, 4.013, -1.419], [-8.027, 8.027, -1.419], [0.0, 0.0, -1.419], [0.0, 4.013, -1.419], [-4.013, 10.033, 0.0], [-8.027, 6.02, 0.0], [-4.013, 2.007, 0.0], [-4.013, 6.02, 0.0], [-8.027, 10.033, 0.0], [0.0, 2.007, 0.0], [0.0, 6.02, 0.0], [-2.007, 6.02, 1.419], [-6.02, 2.007, 1.419], [2.007, 6.02, 1.419], [-2.007, 2.007, 1.419], [-6.02, 6.02, 1.419], [-6.02, 10.033, 1.419], [-10.033, 6.02, 1.419], [-2.007, 8.027, 2.838], [-6.02, 4.013, 2.838], [2.007, 8.027, 2.838], [-2.007, 4.013, 2.838], [-6.02, 8.027, 2.838], [-10.033, 4.013, 2.838], [-10.033, 8.027, 2.838], [0.0, 4.013, 4.257], [0.0, 8.027, 4.257], [-8.027, 8.027, 4.257], [0.0, 0.0, 4.257], [-4.013, 4.013, 4.257], [-4.013, 8.027, 4.257], [-8.027, 4.013, 4.257], [-0.118, 6.009, 5.646], [-4.038, 2.04, 5.69], [-7.805, 10.012, 5.652], [0.025, 2.003, 5.673], [-3.977, 6.006, 5.668], [-4.141, 10.02, 5.691], [-7.952, 6.031, 5.782], [2.048, 6.069, 6.712], [-5.85, 6.71, 7.078], [-10.044, 6.011, 7.14], [-5.905, 9.312, 7.343], [-2.01, 2.191, 7.105], [-6.14, 2.134, 7.077], [-2.038, 5.75, 7.212], [1.563, 4.158, 8.219], [-2.117, 7.985, 8.156], [2.247, 8.031, 8.186], [-8.138, 9.907, 8.818], [-4.075, 1.638, 9.069], [-2.276, 3.889, 9.113], [-10.372, 4.606, 9.198], [-4.973, 5.978, 9.322], [-6.514, 3.232, 9.37], [0.022, 2.641, 9.83], [0.595, 7.243, 9.82], [-6.497, 8.055, 10.015], [-3.72, 8.641, 9.9], [-8.9, 7.398, 10.0], [-2.035, 6.544, 10.525], [-5.505, 10.588, 10.645], [-7.355, 5.347, 10.763], [3.222, 8.145, 10.788], [1.177, 4.989, 10.926], [-4.299, 3.964, 10.936], [-10.292, 5.972, 11.964], [-1.386, 3.36, 11.958], [-6.556, 2.067, 11.99], [-4.923, 7.252, 12.031], [-7.954, 8.84, 12.184], [0.35, 8.697, 12.13], [-8.486, 3.987, 12.92], [-7.089, 11.398, 12.937], [2.176, 6.689, 12.981], [-0.502, 6.012, 12.944], [-3.079, 5.394, 12.96], [-5.855, 4.717, 13.066], [-0.971, 1.211, 13.946], [-5.264, 9.462, 13.955], [1.4, 4.108, 14.001], [-7.701, 6.552, 14.026], [-2.319, 7.946, 13.987], [-3.936, 2.834, 13.996], [-7.029, 3.285, 15.245], [-1.634, 4.619, 15.25], [-8.322, 9.978, 15.262], [-4.601, 6.169, 15.239], [0.687, 7.446, 15.244], [-10.006, 4.748, 15.26], [-6.481, 8.03, 16.186], [-1.128, 9.41, 16.159], [0.2, 2.667, 16.193], [-9.202, 7.346, 16.287], [-3.819, 8.726, 16.274], [-2.419, 2.025, 16.232], [-7.304, 5.478, 17.257], [-1.943, 6.798, 17.169], [-0.581, 0.081, 17.296], [-5.719, 10.578, 17.329], [-4.293, 3.98, 17.172], [1.003, 5.283, 17.22]]}}], "notes_on_the_results": {"notes": ["in all of its cells the two crystals have mixed, so the interface isn't abrupt: the barrier there is that of the mixed layer found, and not of the contact's own crystal and face, and the interface energy includes the heat of that reaction, as far as this thin cell and short search let it go", "the search could add or remove atoms at the chemical potentials given, as if from a reservoir, and the interface energy includes what that gained; had the two crystals been their only source, with pure elements left over, the same cells would give 0.49 J/m², or less if those elements reacted in turn"]}, "run_times": ["structure search with the learned potential PET-MAD, 3 runs (136 to 175 atoms): 640 to 866 s each on 16 vCPUs (AMD EPYC).", "r²SCAN relaxation in our DFT code (142 atoms): 623 s on 16 vCPUs (AMD EPYC).", "r²SCAN single point in our DFT code (142 atoms): 842 s on 60 vCPUs (Intel Xeon).", "r²SCAN relaxation in our DFT code (175 atoms): 637 s on 60 vCPUs (Intel Xeon).", "r²SCAN single point in our DFT code (175 atoms): 227 s on 60 vCPUs (Intel Xeon)."]}